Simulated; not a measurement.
{"formula": "Pd2Pt6Al", "space_group": "P4_2/mnm", "property": "relaxed structure and formation energy", "method": {"name": "r²SCAN", "program": "our DFT code", "known_error": "On alloys and other crystals with few anions or none in our tests, it missed measured formation enthalpies by 0.05 eV per atom and volumes by 1.5% on average. Its competing phases and elements may have used any of our builds. Put on one zero, their energies agreed within 0.13 meV per atom in nine of ten, but about one magnetic run in fifty ended in another state."}, "notes": ["A learned potential took the relaxation's first steps, and DFT finished it. No distortion of lower symmetry was looked for, except any that an order of spins or orbitals brings, so the crystal may be unstable against one.", "The values with spin–orbit coupling rest on a further run, with no atom moved. All the others leave it out. In our tests on six compounds, our DFT code and VASP differed by 0.01 eV per atom on average in the coupling's effect on the formation energy.", "The hull is built from a list of measured and predicted phases of these elements, in the same method. Most of those were relaxed by a learned potential and then loosely by DFT, which in a few left the potential's cell as it was.", "In our tests the cohesive energies of 22 transition metals missed by 0.4 eV per atom on average, and a compound carries its elements' errors in proportion.", "The states at the Fermi level are averaged over about 0.1 eV.", "A label such as Pt1 counts that element's sites, in the structure's order.", "The formation energy is relative to fcc Pd (ferromagnetic in r²SCAN, unlike the real metal; the moments lower that metal by about 10 meV per Pd atom), fcc Pt and fcc Al.", "Our list of phases has no other structure of this formula, so none was compared."], "structure": {"cell": {"a": 8.307, "c": 3.89}, "sites": [["Pd", "4f", 0.3365, 0.3365, 0], ["Pt", "4g", 0.3378, 0.6622, 0], ["Pt", "8i", -0.0013, 0.6707, 0], ["Al", "2a", 0, 0, 0]], "relaxed_in": "r²SCAN", "before_relaxation": {"source": "a guess, made by putting other elements into another crystal's structure, and relaxing or resizing it with learned potentials", "space_group": "P4_2/mnm", "cell": {"a": 8.335, "c": 3.877}, "sites": [["Pd", "4f", 0.3362, 0.3362, 0], ["Pt", "4g", 0.3391, 0.6609, 0], ["Pt", "8i", 0.0004, 0.6702, 0], ["Al", "2a", 0, 0, 0]]}}, "values": {"formation_energy_eV_per_atom": -0.351, "energy_above_hull_meV_per_atom": 2, "cohesive_energy_eV_per_atom": 5.45, "band_gap_eV": 0.0, "states_at_fermi_level_per_eV_per_atom": 0.99, "unenhanced_sommerfeld_coefficient_mJ_per_K2_per_mol_of_atoms": 2.33, "density_g_per_cm3": 17.45, "volume_Å3_per_atom": 14.91, "magnetic_order": "none", "formation_energy_with_spin_orbit_eV_per_atom": -0.338, "band_gap_with_spin_orbit_eV": 0.0, "states_at_fermi_level_with_spin_orbit_per_eV_per_atom": 1.01, "dimensions_of_bonding": 3, "is_polar": false, "nearest_neighbours_Å": {"Pd–Pt": 2.71, "Pt–Al": 2.72}, "neighbours": {"Pd": "10 Pt at 2.71 to 2.82 Å and 2 Al at 2.73 Å [cuboctahedron]", "Pt1": "4 Pd (2 at 2.71 and 2 at 2.82 Å), 2 Al at 2.72 Å and 6 Pt (4 at 2.74 and 2 at 2.82 Å) [cuboctahedron]", "Pt2": "1 Al at 2.74 Å, 8 Pt at 2.74 to 2.84 Å and 3 Pd (2 at 2.75 and 1 at 2.79 Å) [cuboctahedron]", "Al": "8 Pt (4 at 2.72 and 4 at 2.74 Å) and 4 Pd at 2.73 Å [cuboctahedron]"}, "shortest_distances_of_other_pairs_Å": {"Pd–Pd": 3.84, "Al–Al": 3.89}, "lowest_mixture_of_other_formulas": [{"formula": "Pd2Pt5Al", "space_group": "I4/mmm", "share_of_atoms": 0.79, "formation_energy_eV_per_atom": -0.395, "structure_is_by_analogy": true}, {"formula": "Pt8Al", "space_group": "I4/mmm", "share_of_atoms": 0.111, "formation_energy_eV_per_atom": -0.34, "structure_is_from": "OQMD"}, {"formula": "PdPt3", "space_group": "Cmmm", "share_of_atoms": 0.099, "formation_energy_eV_per_atom": -0.03, "structure_is_from": "Alexandria"}], "energy_above_that_mixture_meV_per_atom": 2}, "notes_on_the_results": {"notes": ["The relaxed crystal is itself among the listed phases, one built by analogy with a form of Ni₂Pt₆Al.", "No lower state came from starting with parallel or opposed spins."]}, "run_times": {"relaxation_and_ground_state": ["The learned potential PET-MAD, first guess at the structure, which DFT may not use (18 atoms): 10 s on 4 vCPUs (AMD EPYC).", "Our DFT code, r²SCAN single point, 10 runs (18 atoms): from 12 s (108 k-points, light settings) to 37 s (108 k-points, spin-polarised, light settings) on 4 vCPUs (Intel Xeon), summing to 4.9 min.", "Our DFT code, r²SCAN single point, 10 runs: from 9 s (18 atoms, 108 k-points, spin-polarised, light settings) to 52 s (36 atoms, 54 k-points, spin-polarised, light settings) on 16 vCPUs, summing to 4.3 min.", "Our DFT code, r²SCAN relaxation, 2 runs (18 atoms): 22 s (350 k-points, 4 steps) and 23 s (160 k-points, 6 steps) on 16 vCPUs (Intel Xeon).", "Our DFT code, r²SCAN single point with band energies (18 atoms, 160 k-points, bands at 109 k-points): 27 s on 16 vCPUs (Intel Xeon).", "Our DFT code, r²SCAN single point with density of states (18 atoms, 64 k-points, 512-point k-mesh for the density of states): 14 s on 16 vCPUs (Intel Xeon).", "Our DFT code, r²SCAN+SOC single point with density of states (18 atoms, 64 k-points, 512-point k-mesh for the density of states): 53 s on 16 vCPUs (Intel Xeon).", "Together these used 2.1 vCPU-hours."]}}